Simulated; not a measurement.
{"formula": "RbYGeSe3", "space_group": "P2_1/m", "property": "band gap", "method": {"name": "HSE06, without phonons or spin–orbit coupling, but for the values that name the coupling", "program": "dft", "known_error": "In our tests on 150 semiconductors to which it gave 1 to 4 eV, HSE06 missed the measured gap by 0.3 eV on average, and was up to about 1 eV too narrow in ionic ones."}, "notes": ["HSE06's band edges were sought on its k-mesh, at points where the ground state's bands lie at or near their edges, and where its own levels pointed to a narrower gap. So a place that symmetry doesn't fix is usually taken from those bands, and is only rough.", "Coordinates of k are in the reciprocal axes of the conventional cell."], "values": {"band_gap_eV": 1.53, "gap_type": "indirect", "valence_top_at": "near k = (0.04, 0.09, −0.05)", "conduction_bottom_at": "Γ", "least_direct_gap_eV": 1.59, "least_direct_gap_at": "Γ", "band_gap_with_spin_orbit_eV": 1.51}, "structure": {"cell": {"a": 8.725, "b": 4.021, "c": 11.098, "beta": 110.06}, "sites": [["Rb", "2e", 0.2345, 0.25, 0.2809], ["Y", "2e", 0.6355, 0.25, 0.1567], ["Ge", "2e", 0.1262, 0.25, 0.5572], ["Se", "2e", 0.1126, 0.25, 0.7738], ["Se", "2e", 0.6062, 0.25, 0.8956], ["Se", "2e", 0.6709, 0.25, 0.4251]], "relaxed_in": "r²SCAN+rVV10", "starting_structure": "a calculated one from the Alexandria database"}, "ground_state": {"method": "r²SCAN+rVV10", "program": "dft", "energy_above_hull_meV_per_atom": 27, "band_gap_eV": 1.2, "magnetic_order": "none"}, "notes_on_the_results": {"notes": ["At their nearest, the two edges' k-points lie 0.15 Å⁻¹ apart.", "The gap with spin–orbit coupling is HSE06's, less the 0.02 eV that the coupling takes from the gap in r²SCAN on this structure."]}, "run_times": {"this_property": ["HSE06 single point with band energies (12 atoms, 48 k-points, bands at 3 k-points): 38 s on 16 vCPUs (AMD EPYC).", "r²SCAN single point, 2 runs (12 atoms): 12 s (30 k-points) and 22 s (120 k-points) on 4 vCPUs (AMD EPYC).", "r²SCAN single point with band energies (12 atoms, 30 k-points, bands at 69 k-points): 8 s on 16 vCPUs (AMD EPYC).", "r²SCAN single point with band energies, 2 runs (12 atoms, 30 k-points): 16 s (bands at 15 k-points) and 19 s (bands at 34 k-points) on 4 vCPUs (AMD EPYC).", "r²SCAN+SOC single point with band energies (12 atoms, 30 k-points, with a search for the band edges over many further k-points): 27 s on 16 vCPUs (AMD EPYC).", "Together these used 24 vCPU-minutes.", "Of these, the runs added for a study of the band edges with spin–orbit coupling (methods run: r²SCAN, r²SCAN+SOC) used 14 vCPU-minutes.", "A calculation may also rest on runs that weren't added for it."]}}